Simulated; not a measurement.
{"subject": "A step of wet etching: the Ge–H bond of Ge(GeH₃)₂F–H, attacked in water by peracetic acid, as an oxidant, with 3 further water molecules", "context": "The cluster is a free molecule that stands for one site of germanium, with no lattice to hold it. The etchant is met in mixtures of HF, H₂O₂ and acetic acid. Clusters and etchants are crossed systematically, so this needn't be a workable etch, and one step's rate isn't a film's etch rate.", "cluster_smiles": "[F][Ge:1]([GeH3])([GeH3])[H:2]", "etchant_smiles": "[OH:3][O:4]C(C)=O", "numbered_atoms": "1 is the centre, 2 leaves it, and 3 or an atom like it attacks, and parts from 4. Protons on N, O, S and halogens are free to move, so the names are of the starting forms.", "total_charge": 0, "method": {"search": "A learned potential (OrbMol-v2), with a correction for the solvent that we fitted to DFT, searched at random for the complexes, intermediates and saddles, with protons passing directly or by way of the other molecules. It kept only paths on which the named etchant breaks the named bond, though a water may bind the centre too, and which leave the cluster's other bonds whole. So an attack by another of the molecules, on another bond or on a capping group may be faster. Most of that search ran on a quicker network that we taught to copy the potential, which then refined the lowest. A further search sought only a 1,2-shift, in which the oxidant's O binds one end of the bond, and the other end moves on to it as the oxidant splits. All structures are closed shells, so no path by way of radicals, or of the solid's own electrons and holes, was searched.", "structures_and_vibrations": "B3LYP-D4 in PySCF, in a C-PCM continuum of water with SMD's radii (but at least 2 Å for metals), then converged the lowest candidates, followed each saddle downhill to both its ends by relaxations in short steps, and gave the vibrations, by differences of its forces. Its basis is def2-SVP on H to F, and def2-TZVP on heavier atoms without the main groups' f functions, with diffuse functions on N, chalcogens and halogens. Every structure, vibration and energy here is from DFT or beyond. ", "energies": "Final energies are single points by PySCF, in the def2-TZVPD basis with density fitting, in SMD's continuum of water at 25 °C, with SMD18's radii for Br and I and at least 2 Å for each metal. Elements past Kr have def2's scalar-relativistic core potentials, and there is no other relativity, no spin–orbit coupling and no counterpoise correction. The second continuum is C-PCM, with 1.2 times the van der Waals radii (1.32 Å for H, and at least 2.4 Å for metals) and no surface tensions. The values in a vacuum are on the same structures. There most ions with two or more negative charges don't bind their last electrons, which only the basis holds in. CCSD(T) is a composite estimate of its basis limit in a vacuum, with ωB97M-V's solvation energy added: Hartree–Fock in quadruple zeta, MP2's correlation extrapolated from triple and quadruple zeta (both by PySCF), and Psi4's DLPNO-CCSD(T) less its local MP2 in triple zeta, with its normal cut-offs, but for a tight one on pairs and looser ones on triples. The bases are jun-cc-pV(n+d)Z for H, B to F and Al to Cl, cc-pwCVnZ for the d block, and aug-cc-pwCVnZ less its highest diffuse shell for the heavier p block, with core potentials from Cu on. The d block's outer cores and the heavier p block's d shells are correlated, and other cores are frozen. On 14 small reactions of ours, the local approximation was 0.014 eV (0.6% of their mean size) from canonical CCSD(T) on average, and at most 0.04 eV (3%), and bound every complex a little too weakly.", "charges_and_bond_orders": "Charges, Wiberg's bond orders (both in intrinsic atomic orbitals) and frontier levels are ωB97M-V's in SMD. Atoms are numbered by their lines in that point's own structure, and angles are in degrees.", "free_energies": "A free energy adds to each method's energy the zero-point and thermal terms of a rigid rotor and harmonic oscillator, with Grimme's free-rotor entropy for soft modes, at 1 mol/L. Each state is the lowest arrangement that was found for it, with no symmetry number or entropy of conformers, so values are for one bond. Changes of conformer and of hydrogen bonds, the moves of protons away from an intermediate's centre or within the reactants' and products' complexes, and a metal's uptake of water are all taken to be fast.", "barriers_and_rates": "The barrier is the largest rise in free energy along the path, from the separate reactants, their complex, or any intermediate that is reached before that rise's top. B3LYP-D4, with estimated thermal terms, judges which minima off the path are so reached. But where such a minimum seemed deep enough to raise the barrier, and its way in lay within about 30 kJ/mol of that top, ωB97M-V at 25 °C settles it for all methods. Every method's barrier is along the path that is lowest by ωB97M-V, which needn't be its own lowest. Rates are Eyring's, with no tunnelling or recrossing. The continuum is that of pure water at 25 °C at every temperature, which is a rough stand-in for a hot or concentrated bath, and its own entropy is counted in the energy. Bringing molecules together costs a gas's entropy here, so a barrier from the separate reactants probably grows too fast with temperature, by roughly 15 kJ/mol in 100 K, and these rates give no reliable activation energy."}, "known_errors": "These calculations missed their check against measurements, in every method. On 31 measured rates of molecules in water, ωB97M-V's barriers are 13 kJ/mol (17%) off on average, which is over a hundredfold in rate. It orders 49 of 53 clearly different pairs of molecules' rates rightly, but its differences are about as far off as the measured ones are large. Against 19 etch rates of Si, Ge and their compounds, each taken as one site's barrier, it's 27 kJ/mol (30%) off, and orders only 16 of 21 clear pairs rightly, so it doesn't predict selectivities. Its 22 activation energies are 30 kJ/mol (51%) too low on average. No molecule tested an oxidation, fluoride's attack on Si, or any bond of Si or Ge but Si–O, and nothing tested HfO₂, ZrO₂, a low-k film or any III–V compound but AlN. For bonds of Ge, ωB97M-V rightly makes SiGe slower than Si in TMAH, but with a barrier 40 kJ/mol (46%) too high. That of Ge in H₂O₂ is 57 (83%) too high, which wrongly makes it slower than Si there, though it really etches far faster. In our oxidations by peroxides, ωB97M-V is on average 14 kJ/mol (about 12% of the barrier) above CCSD(T) at 100 highest saddles whose O–O is over 1.7 Å, by up to 49, but on average level with it at 292 shorter ones. So a barrier with a long O–O is probably too high, and its choice between two mechanisms with unlike O–O lengths is unreliable. The products' complex is the lowest oxidised form that was found, which may lie further steps beyond the last saddle. In our own tests, three new searches in place of the one, with an earlier and less thorough way of following them up, moved 102 barriers by 4 kJ/mol (6%) on average, 13 of them by over 10, and by at most 26. Converging and vibrating the structures again in a triple-zeta basis on every atom moved 21 smaller cases' barriers by 1.2 kJ/mol (1.4%) on average, and by at most 4. The forces leave out the grid's response. Adding it, on a finer grid, moved 34 structures' free energies by 0.3 kJ/mol on average (0.4% of a typical barrier), and by at most 3.", "separate_reactants": {"about": "The zero of every level is the cluster alone at 1 mol/L, and the etchant together with its waters at 1 mol/L, each in the continuum.", "cluster": {"centre": "Ge2", "centre's_charge": 0.63, "centre's_neighbours": [{"atoms": "Ge2–H5", "group": "H, which leaves", "length_ang": 1.546, "bond_order": 0.94, "charge": -0.09}, {"atoms": "Ge2–F1", "group": "F", "length_ang": 1.829, "bond_order": 0.57, "charge": -0.62, "hydrogen_bonds_accepted": 0, "angle_from_the_leaving_atom": 102}, {"atoms": "Ge2–Ge3", "group": "GeH₃", "length_ang": 2.442, "bond_order": 0.97, "charge": 0.28, "angle_from_the_leaving_atom": 113}, {"atoms": "Ge2–Ge4", "group": "GeH₃", "length_ang": 2.442, "bond_order": 0.97, "charge": 0.28, "angle_from_the_leaving_atom": 113}], "highest_filled_eV": -9.342, "lowest_empty_eV": 1.012}, "etchant_with_its_waters": {"molecules": "C₂H₄O₃ + 3 H₂O", "highest_filled_eV": -11.032}}, "mechanism": "oxidation in several steps", "lowest_path_found": [{"point": "the reactants' complex", "molecules": "C₂H₄O₃ + Ge₃H₇F + 3 H₂O", "free_energy_at_25_C_kJ_per_mol": {"ωB97M-V": 23.8, "PBE0-D3(BJ)": 23.0, "r²SCAN-D4": 25.1, "LC-ωPBE-D3(BJ)": 23.2, "ωB97M-V in C-PCM": 38.9}, "energy_without_thermal_terms_by_ωB97M-V_kJ_per_mol": -36.4, "centre": "Ge2", "centre's_charge": 0.61, "centre's_neighbours": [{"atoms": "Ge2–H5", "group": "H, which leaves", "length_ang": 1.546, "bond_order": 0.94, "charge": -0.08}, {"atoms": "Ge2–F1", "group": "F", "length_ang": 1.845, "bond_order": 0.55, "charge": -0.58, "hydrogen_bonds_accepted": 1, "angle_from_the_leaving_atom": 100}, {"atoms": "Ge2–Ge3", "group": "GeH₃", "length_ang": 2.444, "bond_order": 0.97, "charge": 0.28, "angle_from_the_leaving_atom": 113}, {"atoms": "Ge2–Ge4", "group": "GeH₃", "length_ang": 2.443, "bond_order": 0.97, "charge": 0.27, "angle_from_the_leaving_atom": 112}]}, {"point": "held point 1", "what": "No lower saddle was found for this part, in which Ge2–O12 forms. In its place this is the structure relaxed with Ge2–O12 held apart, from which DFT falls to the bonded side when it's let go.", "force_left_on_that_bond_eV_per_ang": 0.06, "free_energy_at_25_C_kJ_per_mol": {"ωB97M-V": 29.0, "PBE0-D3(BJ)": 32.3, "r²SCAN-D4": 30.4, "LC-ωPBE-D3(BJ)": 29.3, "ωB97M-V in C-PCM": 45.2}, "energy_without_thermal_terms_by_ωB97M-V_kJ_per_mol": -26.1, "centre": "Ge2", "centre's_charge": 0.6, "centre's_neighbours": [{"atoms": "Ge2–H5", "group": "H, which leaves", "length_ang": 1.538, "bond_order": 0.94, "charge": -0.08}, {"atoms": "Ge2–F1", "group": "F", "length_ang": 1.852, "bond_order": 0.54, "charge": -0.59, "hydrogen_bonds_accepted": 1, "angle_from_the_leaving_atom": 101}, {"atoms": "Ge2–Ge3", "group": "GeH₃", "length_ang": 2.443, "bond_order": 0.97, "charge": 0.27, "angle_from_the_leaving_atom": 116}, {"atoms": "Ge2–Ge4", "group": "GeH₃", "length_ang": 2.442, "bond_order": 0.97, "charge": 0.29, "angle_from_the_leaving_atom": 114}, {"atoms": "Ge2–O12", "group": "OH₂", "length_ang": 3.458, "bond_order": 0, "charge": -0.83, "hydrogen_bonds_accepted": 0, "angle_from_the_leaving_atom": 70}]}, {"point": "intermediate 1", "what": "an adduct", "molecules": "Ge₃H₉OF + C₂H₄O₃ + 2 H₂O", "free_energy_at_25_C_kJ_per_mol": {"ωB97M-V": 22.0, "PBE0-D3(BJ)": 25.9, "r²SCAN-D4": 24.7, "LC-ωPBE-D3(BJ)": 23.1, "ωB97M-V in C-PCM": 26.8}, "energy_without_thermal_terms_by_ωB97M-V_kJ_per_mol": -37.0, "centre": "Ge2", "centre's_charge": 0.58, "centre's_neighbours": [{"atoms": "Ge2–H5", "group": "H, which leaves", "length_ang": 1.537, "bond_order": 0.94, "charge": -0.08}, {"atoms": "Ge2–F1", "group": "F", "length_ang": 1.907, "bond_order": 0.46, "charge": -0.62, "hydrogen_bonds_accepted": 1, "angle_from_the_leaving_atom": 96}, {"atoms": "Ge2–Ge3", "group": "GeH₃", "length_ang": 2.438, "bond_order": 0.97, "charge": 0.28, "angle_from_the_leaving_atom": 118}, {"atoms": "Ge2–Ge4", "group": "GeH₃", "length_ang": 2.437, "bond_order": 0.97, "charge": 0.29, "angle_from_the_leaving_atom": 117}, {"atoms": "Ge2–O12", "group": "OH₂", "length_ang": 2.525, "bond_order": 0.17, "charge": -0.77, "hydrogen_bonds_accepted": 0, "angle_from_the_leaving_atom": 82}]}, {"point": "saddle 1", "what": "Between the two ends of its descents, Ge2–O6 forms, H5–O10 forms, Ge2–H5 breaks, Ge2–O12 goes from 2.52 to 2.56 Å and O6–O7 breaks.", "unstable_mode_per_cm": "781i", "that_mode_mostly_changes": ["Ge2–H5", "O6–O7", "Ge2–O6"], "free_energy_at_25_C_kJ_per_mol": {"ωB97M-V": 124.8, "PBE0-D3(BJ)": 99.1, "r²SCAN-D4": 61.1, "LC-ωPBE-D3(BJ)": 147.1, "ωB97M-V in C-PCM": 130.9}, "energy_without_thermal_terms_by_ωB97M-V_kJ_per_mol": 75.2, "centre": "Ge2", "centre's_charge": 0.63, "centre's_neighbours": [{"atoms": "Ge2–H5", "group": "H, which leaves", "length_ang": 1.63, "bond_order": 0.67, "charge": 0.0}, {"atoms": "Ge2–F1", "group": "F", "length_ang": 1.889, "bond_order": 0.48, "charge": -0.61, "hydrogen_bonds_accepted": 1, "angle_from_the_leaving_atom": 96}, {"atoms": "Ge2–Ge3", "group": "GeH₃", "length_ang": 2.445, "bond_order": 0.95, "charge": 0.3, "angle_from_the_leaving_atom": 112}, {"atoms": "Ge2–Ge4", "group": "GeH₃", "length_ang": 2.441, "bond_order": 0.95, "charge": 0.31, "angle_from_the_leaving_atom": 113}, {"atoms": "Ge2–O6", "group": "OH(O)", "length_ang": 3.02, "bond_order": 0.1, "charge": -0.43, "hydrogen_bonds_accepted": 0, "angle_from_the_leaving_atom": 6}, {"atoms": "Ge2–O12", "group": "OH₂", "length_ang": 2.515, "bond_order": 0.17, "charge": -0.76, "hydrogen_bonds_accepted": 0, "angle_from_the_leaving_atom": 75}], "other_changing_bonds": [{"atoms": "O6–O7", "length_ang": 1.726, "bond_order": 0.65}]}, {"point": "the products' complex", "molecules": "Ge₃H₇OF + C₂H₄O₂ + 3 H₂O", "free_energy_at_25_C_kJ_per_mol": {"ωB97M-V": -364.4, "PBE0-D3(BJ)": -362.8, "r²SCAN-D4": -359.1, "LC-ωPBE-D3(BJ)": -366.0, "ωB97M-V in C-PCM": -352.6}, "energy_without_thermal_terms_by_ωB97M-V_kJ_per_mol": -428.8, "centre": "Ge2", "centre's_charge": 0.94, "centre's_neighbours": [{"atoms": "Ge2–H5", "group": "H(O), which leaves", "length_ang": 2.942, "bond_order": 0, "charge": 0.39}, {"atoms": "Ge2–F1", "group": "F", "length_ang": 1.84, "bond_order": 0.55, "charge": -0.59, "hydrogen_bonds_accepted": 1}, {"atoms": "Ge2–Ge3", "group": "GeH₃", "length_ang": 2.447, "bond_order": 0.94, "charge": 0.29}, {"atoms": "Ge2–Ge4", "group": "GeH₃", "length_ang": 2.449, "bond_order": 0.94, "charge": 0.29}, {"atoms": "Ge2–O6", "group": "OH", "length_ang": 1.81, "bond_order": 0.78, "charge": -0.83, "hydrogen_bonds_accepted": 0}]}], "barrier": {"at_25_C_kJ_per_mol": {"ωB97M-V": 124.8, "PBE0-D3(BJ)": 99.1, "r²SCAN-D4": 61.1, "LC-ωPBE-D3(BJ)": 147.1, "ωB97M-V in C-PCM": 130.9}, "range_over_the_methods_kJ_per_mol": 86.0, "that_range_as_percent_of_ωB97M-V's_barrier": 69, "by_ωB97M-V_it_runs": "from the separate reactants to saddle 1", "its_parts_by_ωB97M-V_kJ_per_mol": {"energy_in_a_vacuum": 73.5, "the_continuum": 1.7, "zero_point_energy": -1.9, "thermal_enthalpy": 2.7, "minus_T_times_entropy": 48.8}, "the_same_rise_by_the_structures'_B3LYP-D4_kJ_per_mol": 85.5}, "rates": [{"celsius": 25, "barrier_by_ωB97M-V_kJ_per_mol": 124.8, "log10_of_the_rate_per_second_with_1_mol_per_L_of_etchant": {"ωB97M-V": -9.1, "PBE0-D3(BJ)": -4.6, "r²SCAN-D4": 2.1, "LC-ωPBE-D3(BJ)": -13.0, "ωB97M-V in C-PCM": -10.1}, "log10_of_the_dilute_rate_constant_from_the_separate_reactants_by_ωB97M-V_L_per_mol_s": -9.1}, {"celsius": 80, "barrier_by_ωB97M-V_kJ_per_mol": 134.2, "log10_of_the_rate_per_second_with_1_mol_per_L_of_etchant": {"ωB97M-V": -7.0, "PBE0-D3(BJ)": -3.2, "r²SCAN-D4": 2.4, "LC-ωPBE-D3(BJ)": -10.3, "ωB97M-V in C-PCM": -7.9}}], "another_path": {"mechanism": "oxidation in one step", "points": ["the reactants' complex", {"point": "saddle 2", "what": "Between the two ends of its descents, Ge2–O6 forms, H5–O6 forms, Ge2–H5 breaks, O6–O7 breaks, H20 moves from O6 to O13, H24 moves from O11 to O10, H27 moves from O12 to O11 and H29 moves from O13 to O12.", "unstable_mode_per_cm": "804i", "that_mode_mostly_changes": ["H5–O6", "Ge2–H5"], "free_energy_at_25_C_kJ_per_mol": {"ωB97M-V": 128.8, "PBE0-D3(BJ)": 96.4, "r²SCAN-D4": 62.6, "LC-ωPBE-D3(BJ)": 149.7, "ωB97M-V in C-PCM": 144.6}, "energy_without_thermal_terms_by_ωB97M-V_kJ_per_mol": 78.0, "centre": "Ge2", "centre's_charge": 0.65, "centre's_neighbours": [{"atoms": "Ge2–H5", "group": "H, which leaves", "length_ang": 1.639, "bond_order": 0.66, "charge": 0.01}, {"atoms": "Ge2–F1", "group": "F", "length_ang": 1.834, "bond_order": 0.57, "charge": -0.58, "hydrogen_bonds_accepted": 1, "angle_from_the_leaving_atom": 99}, {"atoms": "Ge2–Ge3", "group": "GeH₃", "length_ang": 2.453, "bond_order": 0.94, "charge": 0.31, "angle_from_the_leaving_atom": 109}, {"atoms": "Ge2–Ge4", "group": "GeH₃", "length_ang": 2.452, "bond_order": 0.95, "charge": 0.3, "angle_from_the_leaving_atom": 113}, {"atoms": "Ge2–O6", "group": "OH(O)", "length_ang": 3.002, "bond_order": 0.11, "charge": -0.43, "hydrogen_bonds_accepted": 0, "angle_from_the_leaving_atom": 7}], "other_changing_bonds": [{"atoms": "H5–O6", "length_ang": 1.39, "bond_order": 0.26}, {"atoms": "O6–O7", "length_ang": 1.731, "bond_order": 0.64}, {"atoms": "O6–H20", "length_ang": 1.02, "bond_order": 0.67}]}, "the products' complex"], "barrier_at_25_C_kJ_per_mol": {"ωB97M-V": 128.8, "PBE0-D3(BJ)": 96.4, "r²SCAN-D4": 62.6, "LC-ωPBE-D3(BJ)": 149.7, "ωB97M-V in C-PCM": 144.6}}, "net_reaction": {"about": "That bond's reaction with the neutral reagent, between separate molecules in the continuum with no explicit water, each at 1 mol/L but for water, which is pure. The path's own products may differ from these, as by taking up water. Against eight measured equilibria, ωB97M-V's net reactions are 28 kJ/mol (109%) too favourable for the four in which HF replaces a borate's OH, and 6 (47%) off on average for the rest.", "smiles": "CC(=O)OO + [F][GeH]([GeH3])[GeH3] >> CC(=O)O + [OH][Ge]([F])([GeH3])[GeH3]", "free_energy_at_25_C_kJ_per_mol": {"ωB97M-V": -379.3, "PBE0-D3(BJ)": -371.6, "r²SCAN-D4": -367.6, "LC-ωPBE-D3(BJ)": -380.1, "CCSD(T)": -386.2, "ωB97M-V in C-PCM": -370.1}, "energy_without_thermal_terms_by_ωB97M-V_kJ_per_mol": -388.7}, "other_saddles_or_held_points": {"about": "These are the structures' own B3LYP-D4 energies, with no thermal terms, above the reactants' complex. None is on the paths above.", "list": [{"between": ["the products' complex", "an adduct"], "is_a_saddle": true, "energy_kJ_per_mol": 95.6, "changing_bonds_ang": ["Ge–H 1.63", "H–O 1.62", "O–O 1.73", "O–H 1.55", "O–H 1.03"]}, {"between": ["the reactants' complex", "the products' complex"], "is_a_saddle": true, "energy_kJ_per_mol": 101.0, "changing_bonds_ang": ["Ge–H 1.62", "Ge–O 2.12", "H–O 1.60", "O–O 1.74", "O–H 1.47", "O–H 1.05"]}]}, "starts_in_the_search": 14237, "doubts": ["Some of these results are doubtful; see the notes after them."], "series": ["Ge–H, with F or GeH₃ on the centre, in which what changes is the number of GeH₃ groups on the centre", "MF–H with two M′H₃ groups, in which what changes is the elements M and M′", "Ge(GeH₃)₂F–H with each etchant"], "structures_ang": {"the separate cluster": ["F 1.054 2.004 -0.626", "Ge 0.324 0.703 0.434", "Ge -2.019 0.605 -0.248", "Ge 1.699 -1.270 0.008", "H 0.530 1.302 1.844", "H -2.104 0.180 -1.725", "H -2.745 -0.435 0.626", "H -2.685 1.982 -0.069", "H 3.180 -0.958 0.292", "H 1.537 -1.699 -1.462", "H 1.228 -2.412 0.928"], "the reactants' complex": ["F -2.351 0.448 1.794", "Ge -0.731 0.490 2.674", "Ge 0.002 2.806 2.398", "Ge 0.545 -1.350 1.698", "H -1.190 0.175 4.117", "O -0.853 0.756 -2.329", "O 0.046 1.406 -1.427", "C 1.309 0.938 -1.503", "C 2.199 1.676 -0.551", "O 1.648 0.030 -2.236", "O -2.469 -0.527 -0.773", "O 0.392 -2.413 -2.879", "O -1.514 -3.072 -1.015", "H 1.514 2.893 2.665", "H -0.306 3.272 0.967", "H -0.750 3.697 3.404", "H 1.921 -1.391 2.388", "H -0.200 -2.674 1.958", "H 0.725 -1.158 0.189", "H -0.022 -2.355 -3.754", "H 1.874 2.715 -0.416", "H 2.142 1.168 0.426", "H 3.233 1.630 -0.915", "H -2.425 -0.215 0.154", "H -2.149 -1.465 -0.765", "H 0.732 -1.510 -2.702", "H -1.477 0.265 -1.684", "H -0.799 -2.874 -1.669", "H -1.049 -3.360 -0.214"], "held point 1": ["F 0.788 -0.101 -2.366", "Ge 1.355 -0.357 -0.622", "Ge 0.689 -2.664 -0.175", "Ge 3.753 0.089 -0.739", "H 0.548 0.734 0.100", "O -2.484 -0.108 -0.281", "O -2.288 1.271 -0.617", "C -1.990 2.025 0.453", "C -1.803 3.458 0.057", "O -1.893 1.584 1.583", "O -1.001 -0.831 2.667", "O 1.772 -0.607 2.802", "O -1.721 -1.141 -2.570", "H 0.984 -3.497 -1.437", "H 1.527 -3.204 0.999", "H -0.807 -2.768 0.171", "H 4.001 1.538 -1.201", "H 4.371 -0.121 0.654", "H 4.399 -0.887 -1.740", "H -2.223 -0.528 -1.165", "H -2.483 4.077 0.661", "H -0.769 3.746 0.303", "H -1.991 3.621 -1.011", "H -1.250 -1.590 2.118", "H -1.365 -0.053 2.193", "H 2.127 -1.422 2.417", "H 0.794 -0.709 2.729", "H -0.817 -0.770 -2.663", "H -2.224 -0.784 -3.318"], "intermediate 1": ["F 2.695 0.502 0.678", "Ge 1.672 -0.664 -0.433", "Ge 0.036 -1.314 1.254", "Ge 3.441 -2.219 -1.060", "H 1.276 0.405 -1.463", "O -0.501 3.452 0.676", "O -1.602 2.691 1.179", "C -2.015 1.725 0.331", "C -3.222 1.023 0.871", "O -1.468 1.494 -0.729", "O -2.034 -0.790 -2.207", "O 0.324 -2.128 -1.986", "O 1.485 2.448 2.039", "H 0.697 -2.334 2.203", "H -0.381 -0.080 2.074", "H -1.212 -1.954 0.624", "H 3.562 -2.303 -2.594", "H 4.788 -1.753 -0.471", "H 3.111 -3.620 -0.511", "H 0.279 3.064 1.200", "H -4.084 1.301 0.242", "H -3.064 -0.061 0.778", "H -3.426 1.294 1.913", "H -2.744 -1.274 -1.759", "H -1.903 0.023 -1.668", "H 0.724 -2.118 -2.869", "H -0.550 -1.670 -2.095", "H 1.959 1.741 1.540", "H 2.156 3.118 2.241"], "saddle 1": ["F 0.930 -1.775 -2.361", "Ge 1.413 -1.355 -0.583", "Ge 0.766 -3.426 0.543", "Ge 3.672 -0.498 -0.931", "H 0.297 -0.184 -0.387", "O -0.726 0.777 -0.530", "O -1.963 1.974 -0.661", "C -2.351 2.365 0.521", "C -3.396 3.458 0.453", "O -1.931 1.927 1.592", "O -0.759 -0.359 2.580", "O 1.804 -0.461 1.735", "O -0.767 0.188 -3.133", "H 0.603 -4.543 -0.504", "H 1.865 -3.800 1.553", "H -0.565 -3.201 1.282", "H 3.656 1.032 -0.775", "H 4.599 -1.121 0.128", "H 4.148 -0.880 -2.344", "H -0.765 0.627 -1.528", "H -4.261 3.146 1.057", "H -2.966 4.364 0.909", "H -3.711 3.676 -0.574", "H -1.158 -1.133 2.154", "H -1.166 0.419 2.131", "H 2.294 -1.086 2.291", "H 0.888 -0.420 2.122", "H -0.129 -0.554 -3.049", "H -0.323 0.844 -3.692"], "the products' complex": ["F -0.105 2.261 0.814", "Ge -0.225 1.655 -0.919", "Ge -2.606 1.213 -1.264", "Ge 1.255 3.174 -2.143", "H -0.307 -1.271 -0.622", "O 0.544 0.023 -0.768", "O -0.910 -2.091 -0.688", "C -1.456 -2.433 0.462", "C -2.405 -3.592 0.356", "O -1.219 -1.850 1.519", "O 3.183 0.146 -0.345", "O 0.315 0.188 2.617", "O 3.009 -0.123 2.357", "H -3.109 0.374 -0.078", "H -2.765 0.440 -2.583", "H -3.354 2.553 -1.335", "H 0.732 4.610 -1.984", "H 1.256 2.763 -3.624", "H 2.668 3.043 -1.547", "H 1.535 0.045 -0.644", "H -3.271 -3.287 -0.254", "H -1.917 -4.430 -0.164", "H -2.746 -3.906 1.350", "H 3.436 1.064 -0.530", "H 3.198 0.065 0.645", "H -0.179 -0.530 2.163", "H 0.159 0.973 2.056", "H 3.257 -1.008 2.665", "H 2.025 -0.068 2.488"], "saddle 2": ["F -0.167 -2.587 0.611", "Ge 0.264 -1.326 1.870", "Ge -0.999 -1.994 3.864", "Ge 2.712 -1.194 1.795", "H -0.462 -0.029 1.180", "O -0.865 0.978 0.311", "O -1.481 2.258 -0.679", "C -2.023 1.813 -1.782", "C -2.630 2.926 -2.610", "O -2.056 0.638 -2.143", "O -0.338 -1.538 -1.977", "O 2.119 -0.379 -2.151", "O 1.571 1.627 -0.415", "H -0.757 -0.931 4.948", "H -0.472 -3.364 4.322", "H -2.491 -2.077 3.506", "H 3.181 -1.679 0.415", "H 3.131 0.267 2.030", "H 3.278 -2.097 2.905", "H 0.096 1.220 0.068", "H -2.547 3.906 -2.126", "H -2.115 2.946 -3.583", "H -3.689 2.681 -2.785", "H -0.946 -0.767 -1.919", "H -0.349 -1.940 -1.087", "H 2.748 -0.994 -1.743", "H 1.244 -0.847 -2.111", "H 2.194 1.580 0.326", "H 1.849 0.904 -1.039"]}, "notes_on_the_results": {"doubts": ["The structures' own method gives a barrier 39 kJ/mol lower, so ωB97M-V's own saddle may lie elsewhere."]}, "run_times": ["search by a learned potential (OrbMol-v2) plus a model of solvation, 3 runs (29 atoms): 355 to 909 s each on 32 vCPUs (AMD EPYC, Intel Xeon).", "convergence of saddles, with the descents to their ends, by B3LYP-D4 in C-PCM water, in PySCF, 7 runs (29 atoms): 137 to 1,815 s each on 16 vCPUs (AMD EPYC, Intel Xeon).", "relaxation of the lowest candidates by B3LYP-D4 in C-PCM water, in PySCF, 3 runs (29 atoms): 413 to 587 s each on 16 vCPUs (AMD EPYC).", "vibrations by B3LYP-D4 in C-PCM water, in PySCF, 6 runs (29 atoms): 782 to 1,459 s each on 32 vCPUs (AMD EPYC).", "def2-TZVPD single points in PySCF, in four functionals in SMD water, and in ωB97M-V also in C-PCM and a vacuum, 6 runs (29 atoms): 848 to 1,648 s each on 8 vCPUs (AMD EPYC, Intel Xeon).", "search by a learned potential (OrbMol-v2) plus a model of solvation, 4 runs (11 to 18 atoms): 44 to 634 s each on 16 vCPUs (AMD EPYC).", "relaxation of the lowest candidates by B3LYP-D4 in C-PCM water, in PySCF, 5 runs (8 to 18 atoms): 30 to 246 s each on 4 vCPUs (AMD EPYC).", "vibrations by B3LYP-D4 in C-PCM water, in PySCF, 3 runs (8 to 11 atoms): 50 to 311 s each on 4 vCPUs (AMD EPYC).", "vibrations by B3LYP-D4 in C-PCM water, in PySCF, 2 runs (12 to 18 atoms): 124 to 214 s each on 16 vCPUs (AMD EPYC).", "search by a learned potential (OrbMol-v2) plus a model of solvation, 2 runs (8 to 9 atoms): 22 to 279 s each on 4 vCPUs (AMD EPYC).", "def2-TZVPD single points in PySCF, in four functionals in SMD water, and in ωB97M-V also in C-PCM and a vacuum, 5 runs (8 to 18 atoms): 44 to 325 s each on 4 vCPUs (AMD EPYC, Intel Xeon)."]}